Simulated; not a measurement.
{"formula": "Sr5Se7", "space_group": "P-1", "property": "electric field gradients and quadrupole couplings", "method": {"name": "r²SCAN+rVV10", "program": "dft", "known_error": "In our tests on 74 crystals, 83 quadrupole couplings of various elements lay typically 10% from the measured ones, and within 25% four times in five, though small ones can be far off."}, "notes": ["The gradients are for atoms at rest. Vzz is the tensor's principal value of largest size. A coupling is the size of eQVzz/h, for the isotope's tabulated quadrupole moment Q (Stone, IAEA, INDC(NDS)-0833, 2021). A site's number counts its element's sites in the structure's order.", "The remaining notes are on the crystal's structure and ground state.", "The gap in r²SCAN+rVV10 is typically 20 to 30% too narrow, by our tests."], "caution": "Some of these results are doubtful; see the notes after them.", "values": {"sites": {"Sr1": {"Vzz_1e21_V_per_m2": 5.79, "asymmetry": 0.81, "Vzz_axis": "at 75° to its shortest bond (to Se)", "isotope": "87Sr", "quadrupole_coupling_size_MHz": 42.7, "highest_NQR_line_MHz": 6.71}, "Sr2": {"Vzz_1e21_V_per_m2": -3.7, "asymmetry": 0.53, "Vzz_axis": "at 44° to its shortest bond (to Se)", "isotope": "87Sr", "quadrupole_coupling_size_MHz": 27.3, "highest_NQR_line_MHz": 4.44}, "Sr3": {"Vzz_1e21_V_per_m2": -3.19, "asymmetry": 0.8, "Vzz_axis": "at 22° to its shortest bond (to Se)", "isotope": "87Sr", "quadrupole_coupling_size_MHz": 23.5, "highest_NQR_line_MHz": 3.71}, "Se1": {"Vzz_1e21_V_per_m2": -2.45, "asymmetry": 0.46}, "Se2": {"Vzz_1e21_V_per_m2": 2.39, "asymmetry": 0.94}, "Se3": {"Vzz_1e21_V_per_m2": 52.9, "asymmetry": 0.05}, "Se4": {"Vzz_1e21_V_per_m2": 59.5, "asymmetry": 0.13}}}, "structure": {"cell": {"a": 4.536, "b": 8.583, "c": 10.202, "alpha": 84.48, "beta": 76.47, "gamma": 77.69}, "sites": [["Sr", "1a", 0, 0, 0], ["Sr", "2i", 0.0318, 0.2476, 0.5854], ["Sr", "2i", 0.3081, 0.5711, 0.8193], ["Se", "1h", 0.5, 0.5, 0.5], ["Se", "2i", 0.1223, 0.6612, 0.125], ["Se", "2i", 0.3299, 0.1635, 0.1624], ["Se", "2i", 0.3999, 0.0128, 0.3681]], "relaxed_in": "r²SCAN+rVV10", "starting_structure": "a calculated one from the Alexandria database"}, "ground_state": {"method": "r²SCAN+rVV10", "program": "dft", "energy_above_hull_meV_per_atom": 121, "magnetic_order": "none"}, "notes_on_the_results": {"notes": ["Where the asymmetry is near 1, Vzz's sign and axis say little."]}, "run_times": {"this_property": ["r²SCAN+rVV10 single point with electric field gradients (12 atoms, 126 k-points): 22 s on 16 vCPUs (AMD EPYC)."]}}